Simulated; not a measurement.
{"formula": "MgCuSn", "space_group": "F-43m", "property": "electron–phonon coupling and superconductivity", "method": {"name": "Harmonic phonons and their coupling to the electrons by linear response in r²SCAN, without spin–orbit coupling, and then the isotropic Eliashberg equations, with an assumed μ* of 0.13, the conventional value (arXiv:cond-mat/9604124), which we take at the phonons' root mean square energy", "program": "our DFT code", "known_error": "In our tests on 39 superconductors it gave 0.3 to 5.5 times the measured transition temperature, and typically 1.3 times, on 20 its λ was typically 1.5 times the value inferred from experiment, and a few metals that hardly superconduct, or don't, got transitions of up to 12 K."}, "notes": ["The mesh of phonons stands for a supercell 13 Å wide. The electrons' smearing of 0.4 eV, with which the phonons were calculated, can hide a weak charge-density wave. For the sums over the Fermi surface, the phonons and their coupling were interpolated onto a much denser mesh.", "A transition temperature of zero means that none was found down to 0.1 K."], "caution": "Some of these results are doubtful; see the notes after them.", "values": {"electron_phonon_coupling_lambda": 0.28, "lambda_by_the_element_that_moves": {"Mg": 0.07, "Cu": 0.09, "Sn": 0.11}, "three_lowest_branches_share_of_lambda_percent": 43, "most_strongly_coupled_share_of_the_zone_that_gives_half_of_lambda_percent": 37, "superconducting_temperature_K": 0.0, "superconducting_temperature_at_other_mu_star_K": {"0.10": 0, "0.16": 0}, "superconducting_temperature_anisotropic_K": 0.0, "sommerfeld_coefficient_with_phonon_enhancement_mJ_per_K2_per_mol_of_formula_units": 3.0, "states_of_both_spins_at_fermi_level_per_eV_per_atom": 0.33, "plasma_energy_eV": 7.1, "root_mean_square_fermi_speed_1e6_m_per_s": 1.08, "coupling_weighted_logarithmic_mean_phonon_energy_meV": 16, "coupling_weighted_root_mean_square_phonon_energy_meV": 19, "lambda_times_mean_square_phonon_energy_meV2": 98, "phonon_energy_below_which_half_of_lambda_lies_meV": 17, "highest_phonon_energy_meV": 30}, "structure": {"cell": {"a": 6.178}, "sites": [["Mg", "4a", 0, 0, 0], ["Cu", "4c", 0.25, 0.25, 0.25], ["Sn", "4b", 0.5, 0.5, 0.5]], "relaxed_in": "r²SCAN", "starting_structure": "a calculated one from the Materials Project"}, "ground_state": {"method": "r²SCAN", "program": "our DFT code", "energy_above_hull_meV_per_atom": 0, "magnetic_order": "none"}, "repeats": [{"of": "Eliashberg theory", "report": ["Superconductivity: VASP repeated it on the same r²SCAN crystal, by moving atoms in a supercell of 81 atoms, 13.1 Å wide, and worked out the matrix elements between 600 points of the Fermi surface. Our own sum over them gives λ = 0.27, with 0.33 states per eV per atom at VASP's Fermi level. The phonons that couple have a logarithmic mean of 16.0 meV and a root mean square of 19.2 meV, so λ⟨ω²⟩ = 99 meV². By McMillan's formula with μ* = 0.13, that leaves no transition above 0.2 K. On VASP's own bands, γ is then 2.93 mJ/(mol K²). The anisotropic equations weren't repeated. A soft phonon that lies between the supercell's own wavevectors can be missed, which puts λ too low.", "VASP took the crystal as our DFT code had relaxed it, so that structure is unchecked. VASP's values come from a supercell of 81 atoms, 13.1 Å wide, with phonons that are interpolated plainly. The repeat's λ is our own sum over VASP's matrix elements."]}], "notes_on_the_results": {"notes": ["With an eighth of the points on the mesh for the Fermi surface, λ comes out 1% lower. The full mesh's density of states is within 3% of the converged one. The phonons' own mesh wasn't refined. The phonons were calculated directly at none of the wavevectors that would double the primitive cell, so an instability there could be missed.", "The remaining notes are on the crystal's structure and ground state.", "Learned potentials relaxed some other structures of this formula and put them higher, and DFT didn't calculate them, so one may still be lower."]}, "run_times": {"this_property": ["Our DFT code, r²SCAN single point (3 atoms, 6×6×6 k-mesh): 4 s on 4 vCPUs (AMD EPYC).", "Our DFT code, r²SCAN relaxation, 2 runs (3 atoms): 5 s (9×9×9 k-mesh, 3 steps) and 8 s (15×15×15 k-mesh, 2 steps) on 4 vCPUs (AMD EPYC).", "Our DFT code, r²SCAN DFPT electron–phonon coupling with its ground state, Boltzmann resistivity and Eliashberg equations (3 atoms, 9×9×9 k-mesh, 3×3×3 q-mesh, 22×22×22 fine k- and q-mesh): 3.3 min on 16 vCPUs (AMD EPYC).", "Together these used 54 vCPU-minutes."]}}